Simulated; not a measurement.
{"formula": "La2NiAg3", "space_group": "Pmm2", "property": "relaxed structure and formation energy", "method": {"name": "r²SCAN", "program": "dft", "known_error": "On alloys and other crystals with few anions or none in our tests, it missed measured formation enthalpies by 0.05 eV per atom and volumes by 1.5% on average. Its competing phases and elements may have used any of our builds. Put on one zero, their energies agreed within 0.13 meV per atom in nine of ten, but about one magnetic run in fifty ended in another state."}, "notes": ["A learned potential took the relaxation's first steps, and DFT finished it. No distortion of lower symmetry was looked for, except any that an order of spins or orbitals brings, so the crystal may be unstable against one.", "The hull is built from a list of measured and predicted phases of these elements, in the same method. Most of those were relaxed by a learned potential and then loosely by DFT, which in a few left the potential's cell as it was.", "In our tests the cohesive energies of 22 transition metals missed by 0.4 eV per atom on average, and a compound carries its elements' errors in proportion.", "The states at the Fermi level are averaged over about 0.1 eV.", "A label such as La1 counts that element's sites, in the structure's order.", "The formation energy is relative to double hcp La, ferromagnetic fcc Ni and fcc Ag.", "Our list of phases has no other structure of this formula, so none was compared."], "structure": {"cell": {"a": 3.814, "b": 4.745, "c": 7.82}, "sites": [["La", "1a", 0, 0, 0], ["La", "1b", 0, 0.5, 0.4546], ["Ni", "1c", 0.5, 0, 0.2849], ["Ag", "1c", 0.5, 0, 0.6211], ["Ag", "1d", 0.5, 0.5, 0.1457], ["Ag", "1d", 0.5, 0.5, 0.7987]], "relaxed_in": "r²SCAN", "before_relaxation": {"source": "a calculated one from the Alexandria database", "space_group": "Pmm2", "cell": {"a": 3.803, "b": 4.789, "c": 7.932}, "sites": [["La", "1a", 0, 0, 0], ["La", "1b", 0, 0.5, 0.4542], ["Ni", "1c", 0.5, 0, 0.2862], ["Ag", "1c", 0.5, 0, 0.6214], ["Ag", "1d", 0.5, 0.5, 0.1454], ["Ag", "1d", 0.5, 0.5, 0.7993]]}}, "values": {"formation_energy_eV_per_atom": -0.238, "energy_above_hull_meV_per_atom": 58, "cohesive_energy_eV_per_atom": 3.76, "band_gap_eV": 0.0, "states_at_fermi_level_per_eV_per_atom": 0.75, "unenhanced_sommerfeld_coefficient_mJ_per_K2_per_mol_of_atoms": 1.78, "density_g_per_cm3": 7.74, "volume_Å3_per_atom": 23.59, "magnetic_order": "none", "dimensions_of_bonding": 3, "is_polar": true, "nearest_neighbours_Å": {"Ni–Ag": 2.61, "Ag–Ag": 2.71, "La–Ni": 2.93, "La–Ag": 3.08}, "neighbours": {"La1": "2 Ni at 2.93 Å (81° apart), 10 Ag (4 at 3.25, 4 at 3.43 and 2 at 3.52 Å) and 2 La at 3.81 Å", "La2": "8 Ag (2 at 3.08, 2 at 3.30 and 4 at 3.31 Å), 4 Ni at 3.32 Å and 2 La at 3.81 Å", "Ni": "3 Ag (2 at 2.61 and 1 at 2.63 Å) and 6 La (2 at 2.93 and 4 at 3.32 Å)", "Ag1": "1 Ni at 2.63 Å, 2 Ag at 2.75 Å and 6 La (4 at 3.31 and 2 at 3.52 Å)", "Ag2": "2 Ni at 2.61 Å, 1 Ag at 2.71 Å and 6 La (2 at 3.08 and 4 at 3.25 Å)", "Ag3": "3 Ag (1 at 2.71 and 2 at 2.75 Å) and 6 La (2 at 3.30 and 4 at 3.43 Å)"}, "shortest_distances_of_other_pairs_Å": {"Ni–Ni": 3.81}, "lowest_mixture_of_other_formulas": [{"formula": "LaAg2", "space_group": "Imma", "share_of_atoms": 0.725, "formation_energy_eV_per_atom": -0.3, "structure_is_from": "the Materials Project"}, {"formula": "La7Ni16", "space_group": "I-42m", "share_of_atoms": 0.192, "formation_energy_eV_per_atom": -0.278, "structure_is_from": "the Materials Project"}, {"formula": "La2Ni2Ag", "space_group": "Cmmm", "share_of_atoms": 0.083, "formation_energy_eV_per_atom": -0.296, "structure_is_from": "Alexandria"}], "energy_above_that_mixture_meV_per_atom": 58}, "notes_on_the_results": {"notes": ["No lower state came from starting with parallel or opposed spins."]}, "run_times": {"relaxation_and_ground_state": ["The learned potential PET-OMat, first guess at the structure, which DFT may not use (6 atoms): 11 s on 4 vCPUs (AMD EPYC).", "r²SCAN single point, 11 runs: from 10 s (6 atoms, 240 k-points, light settings) to 50 s (12 atoms, 120 k-points, spin-polarised, light settings) on 4 vCPUs (AMD EPYC), summing to 5.0 min.", "r²SCAN single point (12 atoms, 120 k-points, spin-polarised, light settings): 20 s on 16 vCPUs (AMD EPYC).", "r²SCAN relaxation (6 atoms, 280 k-points, 5 steps): 35 s on 4 vCPUs (AMD EPYC).", "r²SCAN relaxation (6 atoms, 640 k-points, 5 steps): 20 s on 16 vCPUs (AMD EPYC).", "r²SCAN single point with band energies (6 atoms, 320 k-points, bands at 258 k-points): 9 s on 16 vCPUs (AMD EPYC).", "Together these used 36 vCPU-minutes."]}}